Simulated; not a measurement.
{"formula": "BaNbF6", "space_group": "C2/m", "property": "dielectric response", "method": {"name": "r²SCAN finite displacements for the vibrations and the Born charges, by forces and Berry phases, and HSE06 perturbation theory for the electronic permittivity, at 0 K, in its magnetic order", "program": "dft", "known_error": "In our tests of this method on magnetic insulators in which HSE06 gave a value, most of them with a U, the electronic permittivity was typically 5% from the measured one (12 crystals, whose mean errors reached 10%), and the static one typically 7% (15, many measured at room temperature, whose mean errors reached 21%), but no tested crystal had a moment on a 4d or 5d metal."}, "notes": ["Perturbation theory here doesn't take r²SCAN with spin, so the electronic permittivity is HSE06's, on the same structure.", "The indices and the reflectance, at normal incidence, hold well below the gap and above the vibrations, and the polarisability is by Clausius and Mossotti's relation. A single permittivity is a mean over directions, and the single index and the reflectance follow from the mean electronic permittivity. The principal indices are listed lowest first, and the birefringence is their spread.", "Tensors have x along a and y in the plane of a and b, and a Born tensor is that of the atom at its site's listed position, with a row for each direction of the field. An element's sites are numbered in the structure's order.", "The listed frequencies are harmonic, at Γ and transverse, with each degenerate set given once, and a negative one is imaginary. Stability away from Γ wasn't calculated.", "The remaining notes are on the crystal's structure and ground state.", "r²SCAN can choose the wrong magnetic order, or give one to a crystal that really has none."], "caution": "Some of these results are doubtful; see the notes after them.", "values": {"static_permittivity": null, "electronic_permittivity": 2.37, "ionic_permittivity": null, "refractive_index": 1.54, "principal_refractive_indices": [1.528, 1.53, 1.563], "birefringence": 0.035, "reflectance_below_the_gap": 0.045, "electronic_polarisability_Å3_per_formula_unit": 9.11, "static_permittivity_tensor": null, "electronic_permittivity_tensor": [[2.39, 0, 0.05], [0, 2.34, 0], [0.05, 0, 2.38]], "born_charges_e": [{"site": "Ba", "mean": 2.82, "tensor": [[2.74, 0, -0.03], [0, 2.82, 0], [-0.09, 0, 2.9]]}, {"site": "Nb", "mean": 4.41, "tensor": [[4.54, 0, 0.52], [0, 4.46, 0], [0.61, 0, 4.22]]}, {"site": "F1", "mean": -1.22, "tensor": [[-2.04, 0, 0.21], [0, -0.67, 0], [0.29, 0, -0.94]]}, {"site": "F2", "mean": -1.2, "tensor": [[-0.8, 0.05, -0.23], [0.08, -1.49, 0.66], [-0.27, 0.71, -1.31]]}], "infrared_active_frequencies_cm-1": [82, 96, 101, 152, 164, 183, 192, 236, 274, 471, 503, 520], "permittivity_that_each_adds": null, "other_optical_frequencies_cm-1": [-49, 110, 139, 208, 242, 250, 307, 457, 608], "highest_polar_longitudinal_frequency_cm-1": 633}, "structure": {"cell": {"a": 6.718, "b": 7.646, "c": 4.822, "beta": 100.92}, "sites": [["Ba", "2a", 0, 0, 0], ["Nb", "2d", 0, 0.5, 0.5], ["F", "4i", 0.2131, 0, 0.5624], ["F", "8j", 0.1041, 0.317, 0.7775]], "relaxed_in": "r²SCAN", "starting_structure": "a calculated one from the Open Quantum Materials Database"}, "ground_state": {"method": "r²SCAN", "program": "dft", "energy_above_hull_meV_per_atom": 39, "magnetic_order": "ferromagnetic", "kind_of_order_is_decided_in_this_method": false}, "notes_on_the_results": {"notes": ["The static permittivity is too unsure to count as a result. A vibration at Γ is imaginary, at 49i cm⁻¹, so in r²SCAN the crystal would distort, unless zero-point motion or heat holds it. The ions' response holds only at a minimum. Moving the atoms along the vibration at 49i cm⁻¹ would lower the space group to P-1. As calculated, the static permittivity would be 9.95 along b, and from 8.41 to 14.3 in the plane of a and c, with a mean of 10.9.", "The lowest optical vibration's kinetic energy is 100% F, and the highest one's 100% F.", "By site, the lowest vibration's kinetic energy is 69% F2 and 31% F1.", "Where the gap without exact exchange is narrow or closed, as it is here, HSE06's electronic permittivity can be far off.", "The structure's symmetry forbids piezoelectricity.", "For comparison, the crystal was relaxed again and calculated wholly in PBEsol, with a U of 3.5 eV on Nb. Its volume there is 0.8% smaller. Its gap on the k-mesh is then 2.03 eV. That gives a mean electronic permittivity of 2.57 and no firm static one, with the lowest vibration at 37i cm⁻¹. That relaxation, and any run in PBEsol with phonons or Berry phases, count in this record's times, but not in its values.", "The remaining notes are on the crystal's structure and ground state.", "The magnetic order is undecided, since the lowest states are too close to rank with confidence.", "The gap depends on the order: in r²SCAN and on the same k-points, another state, with opposed spins and no net moment, has a gap that is 0.09 eV wider.", "Without a U, the gap in r²SCAN of a compound with moments on an open d shell can be several times too narrow."]}, "run_times": {"this_property": ["r²SCAN finite-difference Γ-point phonons with their ground state (8 atoms, 360 k-points, spin-polarised): 6.1 min on 16 vCPUs (AMD EPYC).", "r²SCAN single point with Berry-phase polarisation, 15 runs (8 atoms, 8×8×8 k-mesh, spin-polarised): 13 to 33 s each on 16 vCPUs (AMD EPYC), summing to 5.8 min.", "HSE06 single point (8 atoms, 75 k-points, spin-polarised): 31 s on 16 vCPUs (AMD EPYC).", "HSE06 DFPT permittivity and Born charges with their ground state (8 atoms, 75 k-points, further k-points of its own for the field's response, spin-polarised): 2.4 min on 32 vCPUs (AMD EPYC).", "PBEsol+U single point, 4 runs (8 atoms, spin-polarised): from 6 s (48 k-points, light settings) to 9 s (75 k-points) on 4 vCPUs (AMD EPYC), summing to 28 s.", "PBEsol+U search for the lowest filling of the orbitals, 2 runs (8 atoms, 3×3×3 k-mesh, spin-polarised, light settings): 4 to 13 s each on 4 vCPUs (AMD EPYC).", "PBEsol+U relaxation (8 atoms, 75 k-points, spin-polarised, 9 steps): 18 s on 4 vCPUs (AMD EPYC).", "PBEsol+U relaxation (8 atoms, 360 k-points, spin-polarised, 2 steps): 13 s on 16 vCPUs (AMD EPYC).", "PBEsol+U single point with band energies (8 atoms, 360 k-points, bands at 147 k-points, spin-polarised): 14 s on 16 vCPUs (AMD EPYC).", "PBEsol+U single point with band energies (8 atoms, 360 k-points, bands at 44 k-points, spin-polarised): 22 s on 4 vCPUs (AMD EPYC).", "PBEsol+U DFPT Γ-point phonons, permittivity and Born charges with their ground state (8 atoms, 128 k-points, further k-points of its own for the field's response, spin-polarised): 43 s on 16 vCPUs (AMD EPYC).", "Together these used 5.0 vCPU-hours."]}}